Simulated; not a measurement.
{"formula": "Cu4HfSe4", "space_group": "I-42m", "property": "Pockels effect", "method": {"name": "r²SCAN perturbation theory for χ⁽²⁾, the Raman tensors, the Born charges and the vibrations at Γ, in a clamped cell at 0 K and at low optical frequency", "program": "The DFT code, with our own scripts for combining those by Veithen, Gonze and Ghosez's formula", "known_error": "In our tests on ten bulk crystals with gaps over 1.5 eV in r²SCAN, a main entry was typically 16% from the measured one and 0.6 to 1.3 times it, but three or four times off against films of AlN and GaN, and other entries were rougher."}, "notes": ["r is in Voigt's notation, with x, y and z along a, b and c. Symmetry gives the entries that aren't listed, and all change sign in the inverted crystal.", "Each largest value is over all polarisations of the light and directions of the field. The field's sense, which isn't given, is the one that makes r positive, and its parts' signs follow that.", "A field E changes the refractive index n by −n³rE/2.", "Copper's filled 3d levels lie too high in r²SCAN, which often makes the gap far too narrow, so the electrons' response may be several times too large.", "The values leave out spin–orbit coupling.", "The remaining notes are on the crystal's structure and ground state.", "r²SCAN puts Cu's and Ag's filled d levels too high, so such a compound's gap is typically 0.6 to 1.1 eV too narrow, and can close."], "values": {"largest_r_pm_per_V": 2.07, "largest_n3r_pm_per_V": 48.5, "largest_n3r_over_the_permittivity_along_the_field_pm_per_V": 5.26, "of_the_largest_r": {"light_polarised": "at θ = 61° from z and φ = 45° from x", "field": "at θ = 44° from z and φ = 45° from x", "electrons_part_pm_per_V": 3.22, "ions_part_pm_per_V": -1.15, "clamped_permittivity_along_the_field": 9.23, "vibrations_that_give_most": [{"frequency_cm-1": 158, "part_pm_per_V": -0.36, "kinetic_energy": "59% on Cu and 39% on Se"}, {"frequency_cm-1": 98, "part_pm_per_V": -0.25, "kinetic_energy": "88% on Cu and 12% on Se"}, {"frequency_cm-1": 265, "part_pm_per_V": -0.22, "kinetic_energy": "67% on Se and 27% on Hf"}]}, "r_pm_per_V": {"r63": 1.97, "r41": 1.68}, "electrons_parts_pm_per_V": {"r63": 2.84, "r41": 2.82}, "ions_parts_pm_per_V": {"r63": -0.87, "r41": -1.14}, "refractive_indices_for_light_polarised": {"across c": 2.858, "along c": 2.87}}, "structure": {"cell": {"a": 5.704, "c": 11.436}, "sites": [["Cu", "4c", 0, 0.5, 0], ["Cu", "4e", 0, 0, 0.2449], ["Hf", "2a", 0, 0, 0], ["Se", "8i", 0.2446, 0.2446, 0.3729]], "relaxed_in": "r²SCAN", "starting_structure": "a calculated one from the Alexandria database"}, "ground_state": {"method": "r²SCAN", "program": "dft", "energy_above_hull_meV_per_atom": 48, "magnetic_order": "none"}, "notes_on_the_results": {"notes": ["The electrons' response keeps r²SCAN's own gap, which is about 1.5 eV on its k-mesh, though a mesh can miss the band edges. The cell is clamped, as above its acoustic resonances, so the part that a piezoelectric strain adds is left out.", "The product n³r is largest for about the same light and field as r.", "The ratio of n³r to the clamped permittivity along the field is largest for about the same light and field as r."]}, "run_times": {"this_property": ["r²SCAN DFPT Raman tensors and χ⁽²⁾ with their ground state (9 atoms, 4×4×4 k-mesh, 7×7×7 k-mesh for the density and further k-points of its own for the field's response): 11 min on 16 vCPUs (Intel Xeon).", "r²SCAN DFPT Γ-point phonons, permittivity and Born charges with their ground state (9 atoms, 75 k-points, further k-points of its own for the field's response): 2.5 min on 4 vCPUs (Intel Xeon Platinum 8124M).", "Together these used 3.0 vCPU-hours."]}}